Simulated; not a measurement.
{"formula": "Sc4Cr2Si3C3", "space_group": "C2/c", "property": "electric field gradients and quadrupole couplings", "method": {"name": "r²SCAN", "program": "dft", "known_error": "In our tests on 74 crystals, none a known magnet or with a U, 83 quadrupole couplings lay typically 10% from the measured ones, but small ones can be far off, and in four salts with nearly degenerate d orbitals Fe's Mössbauer splittings were mostly 1.6 to 3 times too large."}, "notes": ["The gradients are for atoms at rest. Vzz is the tensor's principal value of largest size. A coupling is the size of eQVzz/h, for the isotope's tabulated quadrupole moment Q (Stone, IAEA, INDC(NDS)-0833, 2021). A site's number counts its element's sites in the structure's order.", "The gradients are those of the magnetic state, whose order, uneven filling of the orbitals or slight distortion can give a site a gradient or an asymmetry that the structure's symmetry forbids. Where it makes a site's atoms differ, the largest is given. An NQR line leaves out the hyperfine field of that order, which would split it.", "The remaining notes are on the crystal's structure and ground state.", "r²SCAN puts the magnetic metals Cr, Fe and Co too low in energy beside many of their compounds, so one that has been made can seem unstable, most of all where that element is among its competing phases.", "r²SCAN can give a metal moments that are too large, or that the real one lacks, and can choose the wrong order."], "caution": "Some of these results are doubtful; see the notes after them.", "structure": {"cell": {"a": 9.519, "b": 5.523, "c": 13.125, "beta": 103.98}, "sites": [["Sc", "8f", 0.1169, 0.0772, 0.0998], ["Sc", "8f", 0.2133, 0.0864, 0.4002], ["Cr", "8f", 0.0615, 0.413, 0.9219], ["Si", "4e", 0, 0.8363, 0.25], ["Si", "8f", 0.1268, 0.4595, 0.2489], ["C", "4c", 0.25, 0.25, 0], ["C", "8f", 0.0772, 0.2685, 0.5]], "relaxed_in": "r²SCAN", "starting_structure": "a calculated one from the Open Quantum Materials Database"}, "values": {"sites": {"Sc1": {"Vzz_1e21_V_per_m2": 1.28, "asymmetry": 0.29, "Vzz_axis": "towards a neighbouring C", "isotope": "45Sc", "quadrupole_coupling_size_MHz": 6.82, "highest_NQR_line_MHz": 1.45}, "Sc2": {"Vzz_1e21_V_per_m2": 1.02, "asymmetry": 0.26, "Vzz_axis": "towards a neighbouring C", "isotope": "45Sc", "quadrupole_coupling_size_MHz": 5.42, "highest_NQR_line_MHz": 1.15}, "Cr": {"Vzz_1e21_V_per_m2": -1.51, "asymmetry": 0.93, "isotope": "53Cr", "quadrupole_coupling_size_MHz": 5.48, "highest_NQR_line_MHz": 3.11}, "Si1": {"Vzz_1e21_V_per_m2": -4.33, "asymmetry": 0.59}, "Si2": {"Vzz_1e21_V_per_m2": -4.64, "asymmetry": 0.47}, "C1": {"Vzz_1e21_V_per_m2": 0.41, "asymmetry": 0.21}, "C2": {"Vzz_1e21_V_per_m2": 0.57, "asymmetry": 0.19}}}, "ground_state": {"method": "r²SCAN", "program": "dft", "energy_above_hull_meV_per_atom": 56, "magnetic_order": "antiferromagnetic"}, "notes_on_the_results": {"notes": ["At Cr, Si1, Si2, C1 and C2, a coarser mesh of k-points may change the gradient by up to a quarter, or by 0.04 × 10²¹ V/m² where it is small.", "Where the asymmetry is near 1, Vzz's sign and axis say little."]}, "run_times": {"this_property": ["r²SCAN single point with electric field gradients, 2 runs (24 atoms, spin-polarised): 7.5 min (300 k-points) and 8.3 min (576 k-points) on 16 vCPUs (Intel Xeon)."]}}